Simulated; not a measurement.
{"formula": "La8Bi3AsTe4", "space_group": "R-3m", "property": "orbital make-up of the electronic states", "method": {"name": "r²SCAN+rVV10, with Löwdin's projections of the states", "program": "our DFT code", "known_error": "In our tests on 61 crystals, our DFT code and VASP agreed within 0.05 eV on a centre and 1 point on a share nine times in ten, but another choice of orbitals often changes a share by 10 to 60% of itself, and typically moves a centre by 0.1 eV, or by 0.3 for an early metal's d and 0.7 for a metal's p."}, "notes": ["Our DFT code projects the states on free atoms' orbitals, made orthogonal by Löwdin's method, and our own script averages over energy, so counts and shares are approximate.", "A shell's centre is the mean energy of the middle 80% of its filled states, over all its element's atoms, and its marks are the means around their 10% and 90% points. Its count includes its share of the bonds, so a formally empty shell has one too.", "Energies are from the Fermi level, and states are counted down to −12 eV, or −17 for La 5d, Bi 6s, Bi 6p, As 4s, As 4p, Te 5s and Te 5p. A shell may have gaps between its marks, so its centre is a mean and needn't be a level. Weight in a distant band can pull a mark far out, and the centre too.", "Densities of states are of both spins, and are converged to about 5%, except beside narrow peaks and in dips. Those at the Fermi level are averaged over about 0.1 eV, so beside a steep edge they take in its tail.", "The rest of the states lies in shells that aren't named, such as most elements' outer s, or in no orbital, as between the atoms. Most metals' empty p shells aren't projected on, so their neighbours' counts and shares take in part of that weight.", "The d shell of La is wide enough to take in part of the neighbours' states, so its weight in the filled states and at the Fermi level can be too high.", "The f shell of La is empty in the free atom, so its count is mixed in from other states, and its weight in the filled states and at the Fermi level depends much on the projection.", "These states are calculated without spin–orbit coupling, which would split Bi 6p and Te 5p."], "values": {"filled_shells": {"La 5d": {"electrons_per_atom": 2.1, "centre_eV": null, "lower_mark_eV": null, "upper_mark_eV": -0.4}, "La 4f": {"electrons_per_atom": 0.2, "centre_eV": -1.99, "lower_mark_eV": -4.3, "upper_mark_eV": -0.2}, "Bi 6s": {"electrons_per_atom": 1.5, "centre_eV": -10.88, "lower_mark_eV": -11.0, "upper_mark_eV": -10.8}, "Bi 6p": {"electrons_per_atom": 3.7, "centre_eV": -2.33, "lower_mark_eV": -3.4, "upper_mark_eV": -1.8}, "As 4s": {"electrons_per_atom": 1.5, "centre_eV": -10.62, "lower_mark_eV": -10.7, "upper_mark_eV": -10.6}, "As 4p": {"electrons_per_atom": 3.8, "centre_eV": -2.65, "lower_mark_eV": -3.4, "upper_mark_eV": -2.1}, "Te 5s": {"electrons_per_atom": 1.6, "centre_eV": -12.08, "lower_mark_eV": -12.3, "upper_mark_eV": -11.7}, "Te 5p": {"electrons_per_atom": 4.4, "centre_eV": -3.85, "lower_mark_eV": -4.5, "upper_mark_eV": -2.7}}, "states_at_the_fermi_level_per_eV_per_atom": 0.47, "mean_states_per_eV_per_atom_in_ranges_from_the_fermi_level": {"−1.5 to 0 eV": 0.17, "−0.3 to 0 eV": 0.42, "0 to 0.3 eV": 0.48, "0 to 1.5 eV": 1.83}, "shares_at_the_fermi_level_percent": {"La 5d": 73, "La 4f": 13, "Bi 6p": 4, "Te 5p": 3, "As 4p": 1, "the rest": 5}, "states_at_the_fermi_level_per_eV_per_atom_of_its_element": {"La 5d": 0.68, "La 4f": 0.13, "Bi 6s": 0.002, "Bi 6p": 0.095, "As 4s": 0.003, "As 4p": 0.055, "Te 5s": 0.004, "Te 5p": 0.063}}, "structure": {"cell": {"a": 9.194, "c": 22.435}, "sites": [["La", "6c", 0, 0, 0.2496], ["La", "18h", 0.16, 0.84, 0.5797], ["Bi", "9d", 0.5, 0, 0.5], ["As", "3b", 0, 0, 0.5], ["Te", "3a", 0, 0, 0], ["Te", "9e", 0.5, 0, 0]], "relaxed_in": "r²SCAN+rVV10", "starting_structure": "a calculated one from the Alexandria database"}, "ground_state": {"method": "r²SCAN+rVV10", "program": "our DFT code", "energy_above_hull_meV_per_atom": 16, "magnetic_order": "none"}, "notes_on_the_results": {"notes": ["Part of La 5d lies far down, among the s bands, which pull its lower mark down to −8.0 eV, and can pull its centre too, which comes out at −2.80 eV, so neither is given as a value.", "Within 1.5 eV of the Fermi level the density of states, per eV and atom and averaged over about 0.1 eV, is highest (10.71) at the upper end of that range. Within 1.5 eV of the Fermi level it is lowest (0.004) at −1.25 eV."]}, "run_times": {"this_property": ["Our DFT code, r²SCAN+rVV10 single point with density of states (16 atoms, 5×5×5 k-mesh, 9×9×9 k-mesh for the density of states): 68 s on 16 vCPUs (AMD EPYC)."]}}